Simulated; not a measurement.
{"formula": "Ca3Ga3NbSi2O14", "space_group": "P321", "property": "relaxed structure and formation energy", "method": {"name": "r²SCAN", "program": "dft", "known_error": "On oxides and halides in our tests, it missed measured formation enthalpies by 0.07 eV per atom and volumes by 1% on average. Its competing phases and elements may have used any of our builds. Put on one zero, their energies agreed within 0.13 meV per atom in nine of ten, but about one magnetic run in fifty ended in another state."}, "notes": ["A learned potential took the relaxation's first steps, and DFT finished it. No distortion of lower symmetry was looked for, except any that an order of spins or orbitals brings, so the crystal may be unstable against one.", "The hull is built from a list of measured and predicted phases of these elements, in the same method. Most of those were relaxed by a learned potential and then loosely by DFT, which in a few left the potential's cell as it was.", "In our tests the cohesive energies of 22 transition metals missed by 0.4 eV per atom on average, and a compound carries its elements' errors in proportion.", "A label such as O1 counts that element's sites, in the structure's order.", "Our list of phases has no other structure of this formula, so none was compared.", "The relaxed crystal is itself among the listed phases, one from the Materials Project.", "In a wide-gap oxide of Ti, V, Nb, Ta, Mo or W, the gap in r²SCAN is typically 0 to 15% below the measured edge of absorption, by our tests."], "structure": {"cell": {"a": 8.097, "c": 4.98}, "sites": [["Ca", "3e", 0.4236, 0, 0], ["Ga", "3f", 0.7455, 0, 0.5], ["Nb", "1a", 0, 0, 0], ["Si", "2d", "1/3", "2/3", 0.4488], ["O", "2d", "1/3", "2/3", 0.7695], ["O", "6g", 0.0833, 0.225, 0.763], ["O", "6g", 0.1553, 0.6792, 0.3097]], "relaxed_in": "r²SCAN", "before_relaxation": {"source": "a calculated one from the Materials Project", "space_group": "P321", "cell": {"a": 8.204, "c": 5.038}, "sites": [["Ca", "3e", 0.4261, 0, 0], ["Ga", "3f", 0.7463, 0, 0.5], ["Nb", "1a", 0, 0, 0], ["Si", "2d", "1/3", "2/3", 0.4566], ["O", "2d", "1/3", "2/3", 0.7765], ["O", "6g", 0.083, 0.2259, 0.7631], ["O", "6g", 0.1555, 0.6779, 0.3153]]}}, "values": {"formation_energy_eV_per_atom": -2.872, "energy_above_hull_meV_per_atom": 10, "cohesive_energy_eV_per_atom": 5.93, "band_gap_eV": 4.22, "gap_is_direct": false, "least_direct_gap_eV": 4.29, "density_g_per_cm3": 4.13, "volume_Å3_per_atom": 12.29, "magnetic_order": "none", "dimensions_of_bonding": 3, "is_polar": false, "nearest_neighbours_Å": {"Si–O": 1.6, "Ga–O": 1.83, "Nb–O": 1.98, "Ca–O": 2.35}, "neighbours": {"Ca": "8 O (4 at 2.35 to 2.38 and 4 at 2.68 to 2.86 Å)", "Ga": "4 O (2 at 1.83 and 2 at 1.86 Å) [GaO₄ tetrahedron, angles 102 to 127°]", "Nb": "6 O at 1.98 Å [NbO₆ octahedron, angles 83 to 102°]", "Si": "4 O (1 at 1.60 and 3 at 1.65 Å) [SiO₄ tetrahedron, angles 104 to 115°]", "O1": "1 Si at 1.60 Å and 3 Ca at 2.68 Å", "O2": "1 Ga at 1.83 Å, 1 Nb at 1.98 Å (Ga–O–Nb 116°) and 1 Ca at 2.35 Å", "O3": "1 Si at 1.65 Å, 1 Ga at 1.86 Å (Si–O–Ga 123°) and 2 Ca at 2.38 and 2.86 Å"}, "shortest_distances_of_other_pairs_Å": {"Ga–Si": 3.08, "Ga–Nb": 3.23, "Ca–Si": 3.29, "Ca–Nb": 3.43, "Ga–Ga": 3.57, "Ca–Ga": 3.6}, "lowest_mixture_of_other_formulas": [{"formula": "Ca3Ga2Si3O12", "space_group": "Ia-3d", "share_of_atoms": 0.58, "formation_energy_eV_per_atom": -2.996, "structure_is_from": "the Materials Project"}, {"formula": "Ca6Ga7Nb3O24", "space_group": "R-3c", "share_of_atoms": 0.193, "formation_energy_eV_per_atom": -2.771, "structure_is_from": "our own calculations"}, {"formula": "CaNb2O6", "space_group": "Pbcn", "share_of_atoms": 0.13, "formation_energy_eV_per_atom": -3.127, "structure_is_from": "the Materials Project"}, {"formula": "Ga2O3", "space_group": "C2/m", "share_of_atoms": 0.097, "formation_energy_eV_per_atom": -2.087, "structure_is_from": "the Materials Project"}], "energy_above_that_mixture_meV_per_atom": 10}, "measured": ["Measured: density 4.15 g/cm³ (langasite type, single crystal, 298 K)."], "notes_on_the_results": {"notes": ["Through its 8 O, Ca shares edges with 4 Ca, 1 Nb and 2 Si, and corners with 6 Ga and 2 Si. Through its 4 O, Ga shares corners with 6 Ca, 2 Nb and 2 Si. Through its 6 O, Nb shares edges with 3 Ca, and corners with 6 Ga. Through its 4 O, Si shares edges with 3 Ca, and corners with 3 Ca and 3 Ga.", "The formation energy is relative to fcc Ca, α-Ga, bcc Nb, diamond Si and O₂ molecules.", "No moments survive from a start with parallel spins.", "The band gap is indirect, from a point near k = (0, 0, 0.33) to Γ. The least direct gap lies at a point near k = (0.15, 0.04, 0). Here k is in the reciprocal axes of the conventional cell."]}, "run_times": {"relaxation_and_ground_state": ["The learned potential PET-MAD, first guess at the structure, which DFT may not use (23 atoms): 19 s on 4 vCPUs (Intel Xeon).", "r²SCAN single point, 2 runs (23 atoms): 29 s (36 k-points, spin-polarised) and 35 s (180 k-points) on 4 vCPUs (AMD EPYC).", "r²SCAN relaxation (23 atoms, 36 k-points, 5 steps): 28 s on 4 vCPUs (AMD EPYC).", "r²SCAN single point with band energies (23 atoms, 36 k-points, bands at 55 k-points): 21 s on 16 vCPUs (AMD EPYC).", "r²SCAN single point with band energies (23 atoms, 36 k-points, bands at 20 k-points): 25 s on 4 vCPUs (AMD EPYC).", "Together these used 15 vCPU-minutes."]}}